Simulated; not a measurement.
{"formula": "CoAuSn2", "space_group": "P-3m1", "property": "magnetic moments under pressure", "method": {"name": "r²SCAN, from cells of slightly less and more volume with the shape and atoms relaxed, at 0 K", "program": "dft", "known_error": "In our tests of r²SCAN on three strongly magnetic metals, the net moment's fall with pressure was within 12% of the measured one in two of them, but three times too small in YFe₂, and in 29 crystals whose d ln m/d ln V was 1 or more, another meta-GGA found no magnetic order in half, and typically differed by a factor of two in the rest."}, "notes": ["The values leave out spin–orbit coupling.", "The remaining notes are on the crystal's structure and ground state.", "r²SCAN puts the magnetic metals Cr, Fe and Co too low in energy beside many of their compounds, so one that has been made can seem unstable, most of all where that element is among its competing phases. r²SCAN puts grey tin, the reference for Sn, about 0.1 eV per atom too far below white tin, the metal (against the real difference in Mehl et al., arXiv:2010.07168). So a metal's formation energy can be about 0.1 eV too high for each Sn atom, as our fit to measured intermetallics also finds, with a wide scatter. That changes its energy above the hull only where elemental Sn is a competing phase."], "caution": "The crystal's structure or ground state is in some doubt; see the notes after the results.", "structure": {"cell": {"a": 4.088, "c": 5.353}, "sites": [["Co", "1a", 0, 0, 0], ["Au", "1b", 0, 0, 0.5], ["Sn", "2d", "1/3", "2/3", 0.2073]], "relaxed_in": "r²SCAN", "starting_structure": "a calculated one, made by putting other elements into a structure from the Materials Project or the Crystallography Open Database and relaxing it with the learned potential PET-OMat"}, "values": {"log_moment_slope_with_log_volume": 8.82, "hydrostatic_bulk_modulus_GPa": 103}, "ground_state": {"method": "r²SCAN", "program": "dft", "energy_above_hull_meV_per_atom": 39, "magnetic_order": "antiferromagnetic"}, "notes_on_the_results": {"notes": ["With 2% less and more volume (steps of 0.02 in ln V), and the shape and atoms relaxed, in the same magnetic order, the pressure changes by +2.15 and −1.96 GPa, which is a bulk modulus of 103 GPa. Each 1% of volume changes a by 0.33% and c by 0.35%.", "The integral of the spin density's size, which is 0.26 μB per atom, changes by −20.16% when squeezed and by +15.12% when stretched, so d ln m/d ln V is 8.82.", "The remaining notes are on the crystal's structure and ground state.", "Only some starts reach its moments, and DFT often gives such a metal moments that the real one lacks, so this one's may not be real.", "In its magnetic order, a distortion strains the crystal by up to 0.4%, which is averaged out in the structure that is given."]}, "run_times": {"this_property": ["r²SCAN relaxation in a fixed cell, 9 runs (8 atoms, 560 k-points, spin-polarised): from 20 s (1 step) to 37 s (3 steps) on 16 vCPUs (AMD EPYC), summing to 4.1 min."]}}